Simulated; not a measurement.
{"material": "amorphous SiO₂/largely crystalline HfO₂ with an oxide layer of 50% Mo and 50% P", "family": "dipole layers between amorphous silica and largely crystalline hafnia", "design": {"dopant": "Mo", "codopant": "P", "share": 50}, "added_cations_1e14_per_cm2": {"Mo": 3.63, "P": 3.63}, "method": "Learned potentials made this structure. NEP89 quenched the two films, and PET-MAD relaxed them, and then, with every mass set to 25 u, melted the middle of the stack at 5000 K, held it at 3200 K for 4.5 ps, cooled it to 1400 K in 9 ps and then to 100 K, and relaxed it. r²SCAN at 500 eV (PAW, Γ point, dipole correction) then relaxed it for up to 12 steps, towards 0.12 eV/Å. Atoms tagged 0 stayed where the potentials put them, and those tagged 2 moved as one body. The undoped stacks' and crystalline oxides' values were calculated beforehand in the DFT code, with the same PAW files. A threshold shift is the vacuum step of a blank, which is the same stack with a layer of HfO₂, less this stack's. In trials with P alone, no chain of bonds joined the silica to the hafnia in 3 of 16 cells. The shift of such a cell is that of two separate faces with the oxide between them, and not of a bonded gate stack.", "check_against_measurements": "This method missed its check: for six elements, differences between mean shifts were 0.32 V off, where 0.25 was allowed and predicting no change gives 0.44. That supports a large change's direction, and not its size. The other quantities are unchecked. No measured shift was compared for Mo. No measured shift was compared for P.", "limits": "There is no silicon channel, gate metal or fixed charge, and the layer was put at the interface by hand. The potentials have no explicit long-range electrostatics. PET-MAD's energies favour large dipoles more than r²SCAN's do, so it probably exaggerates differences between layers. The slab's free faces can set its gap. The melt's height is fixed by an assumed volume for each oxide, which the added thickness mostly repeats.", "note": "This is one small glass. Its step scatters from glass to glass by 0.6 to 1.2 V, depending on the layer, so only the mean of many is a prediction. A state's shares are as the DFT code divides it among the atoms, and another division would give other shares.", "zero_of_the_shifts": "The blank only adds HfO₂ to HfO₂, which should shift nothing, yet its vacuum step lies 0.26 ± 0.05 V from that of the stack with no layer, for an unknown cause. So the zero of these shifts is unsure by about that much, and those from the blank were mostly more negative than the measured ones.", "threshold_shift_of_all_cells_V": {"mean": -0.335, "standard_error": 0.084, "cells": 124, "mean_from_the_stack_with_no_layer": -0.061}, "r2SCAN": {"vacuum_step_hafnia_less_silica_eV": -3.734, "slab_gap_eV": 0.27, "highest_filled_state_shares": {"Si": 0.05, "O": 0.95, "Hf": 0.0, "P": 0.0, "Mo": 0.0}, "lowest_empty_state_shares": {"Si": 0.0, "O": 0.4, "Hf": 0.03, "P": 0.0, "Mo": 0.57}, "threshold_shift_V": 1.759, "largest_force_left_eV_per_angstrom": 0.066, "dopants": {"Mo": {"effective_coordination_number": 4.25, "oxygen_bond_angstrom": 1.811, "share_of_its_oxygens_on_Si": 0.06, "share_of_its_oxygens_on_Hf": 0.47}, "P": {"effective_coordination_number": 3.91, "oxygen_bond_angstrom": 1.538, "share_of_its_oxygens_on_Si": 0.25, "share_of_its_oxygens_on_Hf": 0.31}}, "Si_O_Si_bridges": 46, "oxygens_on_one_Si": 5, "O_O_bonds": 0}, "structure_from_the_learned_potentials": {"cell_angstrom": [10.5, 10.5, 31.0], "elements": "Si Si O O O Si O Si Si O O Si O O Si O O O O O O Si O O Si Si Si Si O O O Si O O O O Si O Si O O O O O Si O O O Si O O Si O Si O O Si O O O Si O Si O O O O O Si O Si O O O O Hf O Hf O Hf O O Hf O Hf Hf O O Hf O O O Hf O Hf O Hf O O O Hf O Hf O Hf Hf O Hf O O O O O O O O O O O O Hf O O O O Hf Hf O O Hf O O O Hf Hf Hf O Hf O O Hf O O O O O O P O O O O O O O O P Mo O O O O O Mo O O O O O Mo Mo P P O", "tags": "011011000100011110110110101111011001110111111100100100111010000011000100212111112222122221121212211111221112212111212121221212121222212221112211111111111111111111111111111111", "positions_angstrom": [[5.265, 9.789, 6.42], [7.427, 5.846, 9.463], [0.169, 6.115, 14.043], [4.364, 3.748, 6.825], [8.616, 5.588, 10.54], [0.631, 4.86, 13.093], [2.082, 4.79, 7.475], [4.171, 7.804, 8.433], [0.012, 1.104, 7.147], [2.182, 10.154, 12.862], [4.382, 6.175, 8.153], [0.307, 8.926, 6.155], [2.952, 1.602, 7.63], [6.466, 0.627, 12.634], [6.438, 8.276, 11.172], [6.47, 4.397, 11.408], [4.063, 5.852, 11.597], [5.263, 8.869, 7.797], [9.411, 3.116, 11.028], [6.314, 9.756, 10.456], [6.665, 4.502, 8.945], [1.405, 8.749, 12.944], [1.776, 2.931, 9.353], [0.81, 10.486, 6.258], [7.085, 0.556, 11.055], [8.231, 9.89, 6.392], [9.136, 9.024, 11.349], [3.816, 7.417, 11.501], [2.146, 4.526, 13.446], [0.459, 1.385, 12.127], [0.596, 0.721, 8.645], [4.927, 4.506, 11.819], [10.215, 3.586, 13.461], [3.448, 6.298, 5.784], [4.139, 8.991, 5.494], [5.147, 8.113, 12.148], [2.016, 0.978, 11.934], [6.961, 2.019, 10.487], [2.056, 1.378, 8.963], [10.451, 8.875, 12.263], [9.438, 8.341, 9.93], [8.659, 0.082, 11.147], [6.483, 7.078, 10.059], [4.636, 3.969, 13.333], [9.851, 4.586, 10.479], [2.927, 2.116, 12.584], [1.498, 8.148, 5.364], [10.365, 4.466, 8.952], [9.765, 2.417, 12.43], [6.758, 9.815, 5.733], [2.825, 8.132, 7.575], [5.984, 3.31, 9.978], [8.307, 6.558, 8.244], [2.994, 7.885, 5.967], [3.786, 8.004, 9.984], [2.479, 0.681, 10.39], [3.197, 3.326, 13.598], [8.932, 0.849, 6.784], [7.838, 8.283, 12.011], [9.318, 9.075, 5.466], [3.603, 5.219, 7.045], [0.397, 2.699, 7.036], [4.455, 2.186, 7.431], [5.073, 0.924, 6.594], [4.441, 3.479, 10.67], [0.461, 5.194, 11.523], [5.297, 2.321, 8.83], [10.45, 8.149, 7.574], [1.056, 3.74, 8.145], [2.398, 7.686, 12.245], [9.045, 8.014, 8.403], [8.076, 9.159, 7.825], [2.172, 5.704, 25.576], [0.763, 7.222, 18.908], [9.168, 5.704, 25.573], [9.21, 10.47, 19.212], [1.877, 2.829, 18.312], [3.726, 5.88, 21.521], [1.841, 7.108, 21.367], [7.336, 0.71, 21.549], [9.161, 2.895, 25.632], [2.167, 0.454, 25.582], [0.419, 1.746, 25.21], [0.423, 0.492, 23.627], [9.262, 3.532, 19.805], [9.174, 9.583, 24.113], [9.173, 0.455, 25.584], [0.418, 3.218, 23.824], [3.92, 6.994, 25.208], [3.911, 8.669, 15.553], [4.128, 7.61, 20.636], [5.669, 8.144, 25.636], [7.489, 5.674, 21.349], [5.665, 0.454, 25.569], [2.276, 8.636, 20.109], [7.428, 0.487, 23.626], [2.171, 4.332, 24.105], [7.163, 4.16, 19.956], [2.178, 4.576, 22.028], [0.253, 2.17, 20.415], [5.317, 3.715, 19.072], [5.675, 9.784, 21.959], [9.165, 4.329, 24.107], [7.406, 5.74, 23.626], [0.228, 5.957, 21.543], [4.101, 0.922, 21.461], [0.548, 4.632, 20.083], [5.663, 4.334, 24.109], [2.172, 2.896, 25.633], [9.073, 4.396, 21.861], [2.17, 8.146, 25.634], [0.618, 9.873, 19.911], [2.901, 0.501, 16.944], [7.916, 0.07, 17.549], [7.424, 8.464, 23.823], [9.258, 10.377, 21.839], [5.665, 5.702, 25.587], [9.05, 6.972, 21.491], [3.908, 0.485, 23.621], [9.073, 5.657, 19.007], [5.67, 9.575, 24.105], [5.662, 2.894, 25.633], [2.29, 9.789, 21.896], [3.921, 8.46, 23.816], [7.295, 9.912, 19.98], [3.915, 1.745, 25.202], [2.134, 3.304, 20.324], [3.917, 3.208, 23.808], [5.806, 1.905, 21.753], [7.419, 6.993, 25.21], [0.423, 8.464, 23.813], [0.424, 5.741, 23.621], [7.412, 3.214, 23.814], [0.681, 0.595, 21.575], [0.423, 6.998, 25.204], [2.171, 9.582, 24.107], [3.924, 5.737, 23.624], [5.618, 8.848, 20.123], [2.331, 1.87, 21.777], [4.036, 10.074, 19.838], [7.415, 1.748, 25.204], [9.175, 8.144, 25.636], [5.599, 5.17, 21.925], [4.198, 3.062, 17.358], [7.565, 10.467, 14.851], [10.272, 0.91, 17.778], [3.671, 4.779, 19.859], [7.267, 1.087, 13.863], [5.438, 0.154, 16.804], [2.826, 8.582, 18.091], [8.321, 1.698, 20.034], [10.189, 7.13, 16.252], [8.781, 2.008, 16.055], [2.031, 6.278, 15.841], [6.678, 6.987, 19.742], [6.488, 2.065, 14.783], [10.026, 2.171, 16.92], [6.998, 1.177, 16.567], [4.055, 2.343, 19.943], [9.713, 3.343, 17.863], [6.577, 2.458, 17.714], [5.471, 8.158, 18.03], [7.56, 6.886, 17.294], [4.033, 9.387, 17.036], [3.091, 2.698, 15.087], [5.53, 5.542, 18.02], [0.777, 2.41, 16.069], [8.535, 1.742, 13.264], [9.038, 8.505, 18.68], [9.726, 7.017, 18.096], [2.707, 2.289, 16.836], [0.879, 6.905, 15.204], [6.36, 6.801, 18.165], [1.14, 8.31, 14.527]]}, "structure_after_r2SCAN": {"cell_angstrom": [10.5, 10.5, 31.0], "elements": "Si Si O O O Si O Si Si O O Si O O Si O O O O O O Si O O Si Si Si Si O O O Si O O O O Si O Si O O O O O Si O O O Si O O Si O Si O O Si O O O Si O Si O O O O O Si O Si O O O O Hf O Hf O Hf O O Hf O Hf Hf O O Hf O O O Hf O Hf O Hf O O O Hf O Hf O Hf Hf O Hf O O O O O O O O O O O O Hf O O O O Hf Hf O O Hf O O O Hf Hf Hf O Hf O O Hf O O O O O O P O O O O O O O O P Mo O O O O O Mo O O O O O Mo Mo P P O", "tags": "011011000100011110110110101111011001110111111100100100111010000011000100212111112222122221121212211111221112212111212121221212121222212221112211111111111111111111111111111111", "positions_angstrom": [[5.265, 9.789, 6.42], [7.461, 5.836, 9.475], [0.47, 6.094, 14.106], [4.364, 3.748, 6.825], [8.675, 5.613, 10.542], [0.817, 4.865, 13.068], [2.082, 4.79, 7.475], [4.171, 7.804, 8.433], [0.012, 1.104, 7.147], [2.302, 10.127, 12.811], [4.382, 6.175, 8.153], [0.307, 8.926, 6.155], [2.952, 1.602, 7.63], [6.671, 0.656, 12.718], [6.521, 8.282, 11.201], [6.619, 4.398, 11.384], [4.213, 5.866, 11.624], [5.263, 8.869, 7.797], [9.511, 3.151, 11.065], [6.402, 9.775, 10.514], [6.665, 4.502, 8.945], [1.516, 8.737, 12.906], [1.772, 2.93, 9.362], [0.81, 10.486, 6.258], [7.205, 0.563, 11.073], [8.231, 9.89, 6.392], [9.218, 9.005, 11.357], [3.915, 7.417, 11.503], [2.323, 4.432, 13.345], [0.675, 1.471, 12.136], [0.596, 0.721, 8.645], [5.097, 4.537, 11.811], [10.367, 3.635, 13.486], [3.448, 6.298, 5.784], [4.139, 8.991, 5.494], [5.216, 8.15, 12.164], [2.198, 0.977, 11.918], [7.02, 2.006, 10.483], [2.056, 1.378, 8.963], [10.542, 8.841, 12.273], [9.464, 8.33, 9.933], [8.774, 0.08, 11.173], [6.544, 7.081, 10.103], [4.855, 3.991, 13.332], [9.914, 4.623, 10.486], [3.189, 2.005, 12.651], [1.498, 8.148, 5.364], [10.365, 4.466, 8.952], [9.965, 2.47, 12.433], [6.758, 9.815, 5.733], [2.825, 8.132, 7.575], [6.034, 3.288, 9.955], [8.307, 6.558, 8.244], [2.994, 7.885, 5.967], [3.83, 8.003, 9.995], [2.576, 0.694, 10.364], [3.436, 3.303, 13.547], [8.932, 0.849, 6.784], [7.918, 8.295, 12.052], [9.318, 9.075, 5.466], [3.603, 5.219, 7.045], [0.397, 2.699, 7.036], [4.455, 2.186, 7.431], [5.073, 0.924, 6.594], [4.537, 3.489, 10.718], [0.543, 5.237, 11.525], [5.297, 2.321, 8.83], [10.45, 8.149, 7.574], [1.056, 3.74, 8.145], [2.488, 7.634, 12.256], [9.045, 8.014, 8.403], [8.076, 9.159, 7.825], [2.771, 5.959, 25.599], [1.278, 7.356, 18.986], [9.767, 5.959, 25.596], [9.754, 10.646, 19.156], [2.37, 3.05, 18.354], [4.322, 6.089, 21.53], [2.424, 7.318, 21.401], [7.927, 0.88, 21.564], [9.76, 3.15, 25.655], [2.766, 0.708, 25.605], [1.018, 2.0, 25.233], [1.022, 0.747, 23.649], [9.826, 3.721, 19.863], [9.774, 9.838, 24.136], [9.772, 0.71, 25.607], [1.017, 3.473, 23.847], [4.519, 7.249, 25.231], [4.374, 8.945, 15.553], [4.699, 7.838, 20.671], [6.268, 8.399, 25.658], [8.088, 5.896, 21.321], [6.264, 0.708, 25.592], [2.832, 8.834, 20.141], [8.027, 0.742, 23.649], [2.77, 4.586, 24.128], [7.694, 4.297, 19.996], [2.767, 4.801, 22.051], [0.82, 2.389, 20.484], [5.887, 3.89, 19.051], [6.265, 9.974, 21.962], [9.764, 4.584, 24.129], [8.005, 5.995, 23.649], [0.797, 6.174, 21.542], [4.678, 1.132, 21.469], [1.127, 4.823, 20.097], [6.262, 4.588, 24.132], [2.771, 3.151, 25.656], [9.663, 4.609, 21.88], [2.769, 8.401, 25.657], [1.166, 10.077, 19.922], [3.345, 0.689, 17.014], [8.459, 0.22, 17.511], [8.023, 8.719, 23.846], [9.838, 10.554, 21.942], [6.264, 5.957, 25.61], [9.629, 7.202, 21.611], [4.507, 0.74, 23.644], [9.548, 5.876, 19.305], [6.27, 9.83, 24.128], [6.262, 3.149, 25.656], [2.868, 10.011, 21.913], [4.52, 8.715, 23.838], [7.89, 10.079, 19.99], [4.514, 1.999, 25.225], [2.715, 3.515, 20.344], [4.516, 3.463, 23.83], [6.397, 2.077, 21.78], [8.018, 7.248, 25.233], [1.022, 8.719, 23.836], [1.023, 5.996, 23.644], [8.012, 3.469, 23.837], [1.24, 0.798, 21.59], [1.022, 7.252, 25.227], [2.771, 9.837, 24.13], [4.523, 5.992, 23.647], [6.167, 9.071, 20.102], [2.914, 2.071, 21.787], [4.586, 10.283, 19.837], [8.014, 2.002, 25.227], [9.774, 8.399, 25.659], [6.206, 5.416, 21.959], [4.693, 3.239, 17.34], [7.904, 10.538, 14.921], [10.746, 1.231, 17.81], [4.254, 4.972, 19.895], [7.54, 1.102, 13.89], [5.923, 0.316, 16.959], [3.382, 8.71, 18.124], [8.921, 1.857, 20.064], [10.708, 7.061, 16.377], [9.224, 2.243, 16.078], [2.519, 6.357, 15.678], [7.21, 7.186, 19.781], [6.837, 2.124, 14.847], [10.476, 2.478, 16.935], [7.503, 1.35, 16.581], [4.637, 2.533, 19.95], [10.132, 3.651, 17.868], [7.088, 2.609, 17.764], [6.043, 8.323, 18.026], [8.149, 6.989, 17.388], [4.501, 9.624, 17.056], [3.471, 2.768, 15.093], [6.069, 5.728, 18.057], [1.22, 2.727, 16.099], [8.796, 1.722, 13.284], [9.645, 8.69, 18.623], [10.233, 7.116, 18.188], [3.177, 2.497, 16.857], [1.269, 6.914, 15.172], [6.9, 6.985, 18.204], [1.331, 8.342, 14.524]]}, "run_times": ["melt and quench of 2 cells with the learned potential PET-MAD, 64 runs (174 atoms): 2,265 to 5,448 s each on 4 vCPUs (AMD EPYC, Intel Xeon).", "r²SCAN relaxation, 127 runs (174 atoms): 117 to 1,138 s each on 16 vCPUs (AMD EPYC, Intel Xeon).", "HSE06 single point, 4 runs (174 atoms): 547 to 857 s each on 16 vCPUs (AMD EPYC)."]}